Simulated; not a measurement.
{"formula": "MnIO2", "space_group": "R-3m", "property": "magnetocrystalline anisotropy and orbital moments", "method": {"name": "r²SCAN with spin–orbit coupling, by second variation with a local stand-in for r²SCAN's exchange–correlation kernel in the spins' response", "program": "dft", "known_error": "On 20 ferromagnetic metals in our tests, given their measured structures and orders, it had the measured easy direction for 15 and the anisotropy constant within a factor of two for 10, but another order can reverse its sign."}, "notes": ["The finest k-mesh has 2,888 points, with 77 empty bands and a smearing of 0.1 eV.", "The remaining notes are on the crystal's structure and ground state.", "r²SCAN+U can choose the wrong magnetic order, or give one to a crystal that really has none."], "caution": "The crystal's structure or ground state is in some doubt; see the notes after the results.", "structure": {"cell": {"a": 3.365, "c": 18.75}, "sites": [["Mn", "3a", 0, 0, 0], ["I", "3b", 0, 0, 0.5], ["O", "6c", 0, 0, 0.3868]], "relaxed_in": "r²SCAN+U (U = 1.7 eV on Mn)", "starting_structure": "a calculated one from the Alexandria database"}, "values": {"anisotropy_constant_MJ_per_m3": null}, "ground_state": {"method": "r²SCAN+U", "program": "dft", "energy_above_hull_meV_per_atom": 319, "magnetic_order": "antiferromagnetic"}, "notes_on_the_results": {"notes": ["None of the figures below is given as a value, since it is an oxide or a halide that comes out as a metal, which is often false and then spoils the anisotropy.", "Spin–orbit coupling is added to the collinear state by second variation. In r²SCAN the spin moments within atomic spheres are Mn ±4.03, O ±0.03 μB. This calculation leaves out the U, so its moments and gap differ from the ground state's.", "The easy axis comes out as c. Spins at right angles to it, along a, cost 0.143 meV per magnetic atom more, so K = 0.37 MJ/m³, to within about 0.55 from the k-points and their smearing.", "Orbital moments within atomic spheres, in second variation, with the spins along c and then along a, and positive where parallel to the atom's spin: Mn −0.019 and 0.003; O −0.001 and 0.004 μB.", "In the calculated order, spins are parallel out to 5.83 Å, and opposed in all of the Mn–Mn pairs at 6.54 Å and in none at 6.73 Å. The real crystal's pattern can be another.", "The remaining notes are on the crystal's structure and ground state.", "The crystal comes out as a metal with its U, which suits insulators: a U favours moments, and an order of charges or orbitals that would open a gap can be missed."]}, "run_times": {"this_property": ["r²SCAN single point with force-theorem magnetic anisotropy (8 atoms, 361 k-points, spin-polarised): 96 s on 4 vCPUs (Intel Xeon).", "r²SCAN single point with force-theorem magnetic anisotropy (8 atoms, 361 k-points, 2,888-point k-mesh for the non-self-consistent bands, spin-polarised): 64 s on 16 vCPUs (Intel Xeon).", "pymatgen, Ewald sums of magnetic dipoles: 1 s on 4 vCPUs (AMD EPYC).", "Together these used 24 vCPU-minutes."]}}